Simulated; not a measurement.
{"formula": "C15H9BrN2O", "space_group": "P-1", "property": "electric field gradients and quadrupole couplings", "method": {"name": "r²SCAN+rVV10", "program": "dft", "known_error": "In our tests on 74 crystals, 83 quadrupole couplings of various elements lay typically 10% from the measured ones, and within 25% four times in five, though small ones can be far off."}, "notes": ["The gradients are for atoms at rest. Vzz is the tensor's principal value of largest size. A coupling is the size of eQVzz/h, for the isotope's tabulated quadrupole moment Q (Stone, IAEA, INDC(NDS)-0833, 2021). A site's number counts its element's sites in the structure's order.", "Our tests had no ²H, and no ¹⁴N in a molecule. Where water or a CH₃, NH₃ or NH₄ group turns, a measured coupling is an average, and can be far smaller.", "The remaining notes are on the crystal's structure and ground state.", "In a crystal of molecules, the gap in r²SCAN+rVV10 was typically 35 to 45% narrower than by G₀W₀ in our tests."], "values": {"sites": {"C1": {"Vzz_1e21_V_per_m2": 2.65, "asymmetry": 0.25}, "C2": {"Vzz_1e21_V_per_m2": 2.72, "asymmetry": 0.26}, "C3": {"Vzz_1e21_V_per_m2": 2.55, "asymmetry": 0.49}, "C4": {"Vzz_1e21_V_per_m2": 3.26, "asymmetry": 0.25}, "C5": {"Vzz_1e21_V_per_m2": 2.76, "asymmetry": 0.43}, "C6": {"Vzz_1e21_V_per_m2": 3.26, "asymmetry": 0.05}, "C7": {"Vzz_1e21_V_per_m2": 4.09, "asymmetry": 0.32}, "C8": {"Vzz_1e21_V_per_m2": -2.43, "asymmetry": 0.49}, "C9": {"Vzz_1e21_V_per_m2": -3.58, "asymmetry": 0.48}, "C10": {"Vzz_1e21_V_per_m2": 3.19, "asymmetry": 0.57}, "C11": {"Vzz_1e21_V_per_m2": 4.52, "asymmetry": 0.18}, "C12": {"Vzz_1e21_V_per_m2": 3.07, "asymmetry": 0.03}, "C13": {"Vzz_1e21_V_per_m2": 3.57, "asymmetry": 0.32}, "C14": {"Vzz_1e21_V_per_m2": -3.62, "asymmetry": 0.06}, "C15": {"Vzz_1e21_V_per_m2": 2.55, "asymmetry": 0.27}, "H1": {"Vzz_1e21_V_per_m2": 2.83, "asymmetry": 0.05, "isotope": "2H", "quadrupole_coupling_size_MHz": 0.195, "highest_NQR_line_MHz": 0.149}, "H2": {"Vzz_1e21_V_per_m2": 2.83, "asymmetry": 0.06, "isotope": "2H", "quadrupole_coupling_size_MHz": 0.195, "highest_NQR_line_MHz": 0.149}, "H3": {"Vzz_1e21_V_per_m2": 2.84, "asymmetry": 0.06, "isotope": "2H", "quadrupole_coupling_size_MHz": 0.196, "highest_NQR_line_MHz": 0.15}, "H4": {"Vzz_1e21_V_per_m2": 2.8, "asymmetry": 0.06, "isotope": "2H", "quadrupole_coupling_size_MHz": 0.194, "highest_NQR_line_MHz": 0.148}, "H5": {"Vzz_1e21_V_per_m2": 2.84, "asymmetry": 0.07, "isotope": "2H", "quadrupole_coupling_size_MHz": 0.196, "highest_NQR_line_MHz": 0.151}, "H6": {"Vzz_1e21_V_per_m2": 2.73, "asymmetry": 0.04, "isotope": "2H", "quadrupole_coupling_size_MHz": 0.189, "highest_NQR_line_MHz": 0.143}, "H7": {"Vzz_1e21_V_per_m2": 2.82, "asymmetry": 0.07, "isotope": "2H", "quadrupole_coupling_size_MHz": 0.195, "highest_NQR_line_MHz": 0.15}, "H8": {"Vzz_1e21_V_per_m2": 2.78, "asymmetry": 0.05, "isotope": "2H", "quadrupole_coupling_size_MHz": 0.192, "highest_NQR_line_MHz": 0.146}, "H9": {"Vzz_1e21_V_per_m2": 2.84, "asymmetry": 0.07, "isotope": "2H", "quadrupole_coupling_size_MHz": 0.196, "highest_NQR_line_MHz": 0.15}, "O": {"Vzz_1e21_V_per_m2": -17.4, "asymmetry": 0.19, "isotope": "17O", "quadrupole_coupling_size_MHz": 10.8, "highest_NQR_line_MHz": 3.21}, "N1": {"Vzz_1e21_V_per_m2": -10.5, "asymmetry": 0.4, "isotope": "14N", "quadrupole_coupling_size_MHz": 5.17, "highest_NQR_line_MHz": 4.4}, "N2": {"Vzz_1e21_V_per_m2": -8.18, "asymmetry": 0.05, "isotope": "14N", "quadrupole_coupling_size_MHz": 4.04, "highest_NQR_line_MHz": 3.08}, "Br": {"Vzz_1e21_V_per_m2": 72.8, "asymmetry": 0.12, "Vzz_axis": "towards a neighbouring C", "isotope": "79Br", "quadrupole_coupling_size_MHz": 543, "highest_NQR_line_MHz": 272}}}, "structure": {"cell": {"a": 6.022, "b": 8.205, "c": 12.515, "alpha": 87.7, "beta": 79.16, "gamma": 86.48}, "sites": [["C", "2i", 0.0169, 0.0672, 0.3002], ["C", "2i", 0.0287, 0.9323, 0.1297], ["C", "2i", 0.0541, 0.2263, 0.4621], ["C", "2i", 0.0853, 0.4712, 0.1853], ["C", "2i", 0.1037, 0.3917, 0.6216], ["C", "2i", 0.1323, 0.0192, 0.1973], ["C", "2i", 0.1376, 0.1575, 0.3659], ["C", "2i", 0.1432, 0.5496, 0.7722], ["C", "2i", 0.1945, 0.1065, 0.8343], ["C", "2i", 0.2055, 0.5603, 0.2446], ["C", "2i", 0.207, 0.3083, 0.5178], ["C", "2i", 0.208, 0.9763, 0.6652], ["C", "2i", 0.241, 0.4805, 0.6734], ["C", "2i", 0.2723, 0.6389, 0.8321], ["C", "2i", 0.3133, 0.0641, 0.7316], ["H", "2i", 0.1226, 0.7748, 0.4993], ["H", "2i", 0.1198, 0.8959, 0.0504], ["H", "2i", 0.1666, 0.4188, 0.1088], ["H", "2i", 0.3053, 0.0532, 0.1694], ["H", "2i", 0.3015, 0.9409, 0.586], ["H", "2i", 0.3162, 0.1714, 0.3328], ["H", "2i", 0.3823, 0.58, 0.2134], ["H", "2i", 0.4161, 0.4942, 0.6357], ["H", "2i", 0.4853, 0.1005, 0.7042], ["O", "2i", 0.4126, 0.3089, 0.4854], ["N", "2i", 0.1155, 0.6279, 0.339], ["N", "2i", 0.3756, 0.7079, 0.8831], ["Br", "2i", 0.3451, 0.2111, 0.9303]], "relaxed_in": "r²SCAN+rVV10", "starting_structure": "a measured one from the Crystallography Open Database"}, "ground_state": {"method": "r²SCAN+rVV10", "program": "dft", "energy_above_hull_meV_per_atom": 331, "magnetic_order": "none"}, "notes_on_the_results": {"notes": ["By Löwdin's projections, Br's p orbital along the axis of Vzz holds 1.19 electrons, and the two across it 1.93 each on average. These counts move charge from anions to cations, so they compare only between sites with like neighbours, and to about 0.03 electron. In our tests such counts followed large changes of a gradient, but not always those of about 10%."]}, "run_times": {"this_property": ["r²SCAN+rVV10 single point with electric field gradients (56 atoms, 72 k-points): 22 s on 16 vCPUs (AMD EPYC).", "r²SCAN+rVV10 single point (56 atoms, 72 k-points): 45 s on 16 vCPUs (AMD EPYC).", "Together these used 18 vCPU-minutes."]}}